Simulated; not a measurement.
{"step": "CH3CH(CH2)CH3* → CH3C(CH2)CH3* + H*", "abbreviations": {"CH3CH(CH2)CH3": "isobutyl, C4H9"}, "face": "η₂-CuAl(001)", "about": "Part of a network of reactions for the thermal atomic layer deposition of CuAl on itself. The slab was cut from the crystal at rev-vdW-DF2's lattice (a = 12.064, b = 4.085, c = 6.914 Å), and is 11.3 Å thick, with its lowest 70% of atoms held and Al and Cu outermost. That cell is monoclinic, with β = 124.9°. In rev-vdW-DF2 it had the lowest surface energy of 43 endings of 6 low-index faces that aren't polar, each in its smallest cell, at chemical potentials midway between those of the film's equilibria with its two neighbouring solids. In rev-vdW-DF2's tests of this slab with Cl, CO and an adatom, a finer k-mesh than the energies' moved an energy of adsorption by up to 0.02 eV (1.6%), a wider cell (where the site was the same) by 0.01 eV (1.1%), and more held layers by 0.05 eV (3.6%), where the percentages are of those energies' mean size. The film is taken to be this form of the crystal, though it may grow in another, or be amorphous.", "method": "Plane-wave PAW DFT in our DFT code. rev-vdW-DF2 made the structures and vibrations, from starts that learned potentials proposed, and r²SCAN+rVV10, optB88-vdW and RPBE are single points on those structures. optB88-vdW is close kin to rev-vdW-DF2, so their agreement shows little, and RPBE has no dispersion, so it binds large fragments too weakly. A star marks what is adsorbed. Each fragment is alone in its cell on a clean face, where a film that grows is crowded and rough. Energies are electronic, with no zero-point energy unless they say so. The slab is Al60Cu55, with its lowest 80 atoms held, in a cell of 1.23 nm² by 30 Å, with a dipole correction. Its k-mesh is 2×2 shifted for structures and 3×3 shifted for energies, which are extrapolated from a Gaussian smearing of 0.2 eV. Each energy had a search for lower electronic states. rev-vdW-DF2's also tested for a magnet, and the other methods have spin only where it found one. Wavenumbers are with the slab held still, so by the reduced mass the stretch of a bond to one of its atoms is too low, by up to about half where that atom is much the lighter. Reactants and products are each at their lowest found, and apart, from runs that aren't among those timed here. Atoms count as bonded within 1.22 times the sum of their covalent radii plus 0.1 Å, and hollows of different stacking aren't told apart.", "search": "The learned potential PET-MAD began 18 scans and 40 guesses with the bonds half made, and refined the lowest, which it also tried at 24 other places. Another learned potential climbed from 32 copies of the lowest tops. DFT tried 3 of the lowest paths, and a lower one may exist. Moves between sites and conformers are taken to be faster than the step. One calculator jumped between all these structures, which is the likely cause of any warning on its trajectory's energy.", "known_errors": ["Against 15 barriers of small molecules on Ru, Rh, Ir and NiAl, derived from measurements (three are those of functionals that match molecular beams, one of them RPBE), the mean absolute error was 0.41 eV (46% of the mean size) in rev-vdW-DF2, 0.50 (55%) in r²SCAN+rVV10, 0.35 (39%) in optB88-vdW and 0.16 (18%) in RPBE. On average rev-vdW-DF2 put the 7 from the gas 0.56 eV (77%) too low, the 5 splittings on the surface 0.29 eV (31%) too low and the 3 recombinations 0.28 eV (22%) too high. In rev-vdW-DF2, 29 differences between them of over 0.2 eV (0.87 on average) were 58% off, and 86% had the right sign. So rev-vdW-DF2 missed our pass mark (0.2 eV and 25%, with differences under 50% off and 85% right in sign). RPBE met it. Trends between faces are barely tested. No measured case had a halogen, a precursor or a large ligand, or was on Mo or a silicide.", "A random 162 steps were searched again on PET-MAD alone, about three times as hard and from another seed. In rev-vdW-DF2 its top was over 0.1 eV lower (about 14% of a typical barrier) in 24, and that much higher in 11. Only 10 of the lower ones were converged saddles that lead to the products, and those were at most 0.5 eV lower.", "As a test of the program alone, VASP made r²SCAN+rVV10 single points on the same structures for 1099 steps of smaller fragments without spin. Its barriers differed from our DFT code's by a mean 0.004 eV (0.6% of their mean size), and by at most 0.03."], "outcome": "The top is a saddle that was converged on DFT's forces, with a negative curvature along its mode. DFT relaxations from its two sides gave the structures before and after it. Those could stop at 0.05 eV/Å, so either may be a shelf and no true minimum.", "top_above_the_reactants_eV": {"rev-vdW-DF2": 0.99, "r²SCAN+rVV10": 1.03, "optB88-vdW": 0.97, "RPBE": 1.05, "range": "0.08 eV, 8% of their mean size (0.06 eV without RPBE)"}, "reaction_energy_eV": {"rev-vdW-DF2": 0.27, "r²SCAN+rVV10": 0.41, "optB88-vdW": 0.17, "RPBE": 0.48, "range": "0.31 eV, 93% of their mean size (0.24 eV without RPBE)", "signs": "agree"}, "rates": {"about": "By transition-state theory, at kT/h over the highest in free energy of the top and the two sides, with no tunnelling, diffusion or count of equivalent paths. Where two fragments meet, a constant is per site, and is to be multiplied by both coverages. The adsorbate's atoms vibrate harmonically on a rigid slab, with imaginary modes and those under 50 cm⁻¹ raised to that, which understates the entropy of what is loosely bound.", "°C": [200, 300, 400], "forward": {"rev-vdW-DF2_zero_point_change_to_the_top_eV": -0.14, "rev-vdW-DF2_prefactor_over_the_top_at_300_°C_per_s": "7.1e+12", "log10_rate_constant_per_s": {"rev-vdW-DF2": [3.7, 5.4, 6.5], "r²SCAN+rVV10": [3.2, 5.0, 6.2], "optB88-vdW": [3.9, 5.6, 6.7], "RPBE": [3.1, 4.9, 6.1], "range": [0.8, 0.7, 0.6], "range_without_RPBE": [0.7, 0.6, 0.5]}}, "backward": {"rev-vdW-DF2_zero_point_change_to_the_top_eV": 0.01, "rev-vdW-DF2_prefactor_over_the_top_at_300_°C_per_s": "3.9e+13", "log10_rate_constant_per_s": {"rev-vdW-DF2": [5.7, 7.1, 8.1], "r²SCAN+rVV10": [6.8, 8.0, 8.9], "optB88-vdW": [4.9, 6.5, 7.6], "RPBE": [7.3, 8.5, 9.3], "range": [2.4, 2.0, 1.7], "range_without_RPBE": [1.9, 1.5, 1.3]}}}, "in_rev-vdW-DF2": {"apart": {"CH3CH(CH2)CH3*": "C to 1 Al", "CH3C(CH2)CH3*": "C to 1 Al (×2)", "H*": "H to 1 Al"}, "along_the_path": {"before": {"eV_against_the_top_on_the_structures_mesh": -1.0, "parting_C4–H5_Å": 1.13, "bonded": "C to 1 Al"}, "top": {"eV_against_the_top_on_the_structures_mesh": 0.0, "parting_C4–H5_Å": 2.1, "bonded": "C to 1 Al; H to 1 Al"}, "after": {"eV_against_the_top_on_the_structures_mesh": -0.05, "parting_C4–H5_Å": 3.0, "bonded": "H to 1 Al"}}, "at_the_top": {"bonds_to_the_slab_Å": {"C1–Al(s)": [2.24], "H5–Al(s)": [1.63]}, "own_bonds_Å": {"C1–C4": 1.39, "C4–C6": 1.5, "C4–C10": 1.5}, "bader_charge_e": -0.83, "bader_charges_e": {"C1": -0.41, "C4": 0.02, "C6": 0.03, "C10": 0.03}, "work_function_eV": {"clean": 4.09, "with_it": 3.54}, "largest_move_of_a_slab_atom_Å": 0.4, "wavenumbers_cm-1": "127i 52 77 106 139 155 192 200 371 397 412 517 610 723 798 820 896 964 1012 1013 1039 1278 1328 1339 1356 1408 1411 1421 1438 1486 1682 2900 2910 2951 2964 2988 3027 3030 3073", "structure_Å": "C1 0.00 0.00 2.41; H2 -0.44 -0.99 2.59; H3 -0.73 0.82 2.33; C4 1.22 0.27 3.02; H5 2.77 0.44 1.61; C6 1.56 1.68 3.40; H7 1.23 2.39 2.63; H8 1.03 1.93 4.33; H9 2.64 1.81 3.57; C10 2.02 -0.85 3.60; H11 1.95 -1.76 2.97; H12 1.60 -1.11 4.59; H13 3.07 -0.59 3.73; Al(s) 0.00 -0.49 0.22; Al(s) 3.24 0.99 0.16"}}, "run_times": ["a search for a fragment's poses with the learned potential PET-MAD (128 atoms): 917 s on 16 vCPUs (AMD EPYC).", "a search for a step's saddles with the learned potential PET-MAD (128 atoms): 2,861 s on 16 vCPUs (Intel Xeon).", "rev-vdW-DF2 search for a saddle and its ends in our DFT code, with the learned potential PET-MAD choosing the steps, 2 runs (128 atoms): 726 to 2,371 s each on 16 vCPUs (AMD EPYC, Intel Xeon).", "rev-vdW-DF2 relaxation of a slab in our DFT code (115 atoms): 109 s on 16 vCPUs (Intel Xeon).", "rev-vdW-DF2 single point on a slab in our DFT code, with a search for lower electronic states, 3 runs (115 to 128 atoms): 36 to 521 s each on 16 vCPUs (AMD EPYC).", "r²SCAN+rVV10 single point on a slab in our DFT code, with a search for lower electronic states, 2 runs (115 to 128 atoms): 207 to 228 s each on 16 vCPUs (AMD EPYC).", "optB88-vdW single point on a slab in our DFT code, with a search for lower electronic states, 2 runs (115 to 128 atoms): 135 to 168 s each on 16 vCPUs (Intel Xeon).", "RPBE single point on a slab in our DFT code, with a search for lower electronic states, 2 runs (115 to 128 atoms): 85 to 214 s each on 16 vCPUs (AMD EPYC, Intel Xeon).", "searches for saddles and their ends with a learned potential, and not DFT (128 atoms): 9 s on one shared H100.", "rev-vdW-DF2 force constants of an adsorbate by finite differences in our DFT code, 3 runs (128 atoms): 1,156 to 1,930 s each on 16 vCPUs (Intel Xeon)."]}